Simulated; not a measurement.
{"formula": "YSc5In6", "space_group": "Immm", "property": "Bader charges", "method": {"name": "r²SCAN, with Bader's analysis of the density", "program": "our DFT code", "known_error": "In our tests on over 100 crystals, our DFT code's and VASP's mean charges of an element differed by 0.01 e in the median, and by about 0.3 e at most, in perchlorates, where our DFT code's match a calculation with all the electrons."}, "notes": ["A Bader charge is not an oxidation state: in a salt it's usually smaller, and in an alloy it also counts how the atoms share the space.", "Our own script averages the atoms' charges, and gives any maximum of the density on a bond between two like atoms of a non-metal or metalloid to those atoms.", "Electrons between the atoms, as in an electride, count as an atom's unless the density has a maximum there.", "The remaining notes are on the crystal's structure and ground state.", "r²SCAN can give a metal moments that are too large, or that the real one lacks, and can choose the wrong order."], "structure": {"cell": {"a": 4.576, "b": 8.772, "c": 13.745}, "sites": [["Y", "2a", 0, 0, 0], ["Sc", "2d", 0.5, 0, 0.5], ["Sc", "4i", 0, 0, 0.3328], ["Sc", "4j", 0.5, 0, 0.1701], ["In", "4h", 0, 0.2447, 0.5], ["In", "8l", 0, 0.2525, 0.1685]], "relaxed_in": "r²SCAN", "starting_structure": "a calculated one from the Alexandria database"}, "values": {"mean_charges_e": {"Y": 1.31, "Sc": 1.25, "In": -1.26}, "mean_basin_volumes_Å3": {"Y": 17.7, "Sc": 14.1, "In": 31.3}}, "ground_state": {"method": "r²SCAN", "program": "our DFT code", "energy_above_hull_meV_per_atom": 11, "magnetic_order": "antiferromagnetic"}, "run_times": {"this_property": ["Our DFT code, r²SCAN single point with Bader charges (24 atoms, 162 k-points, spin-polarised): 65 s on 16 vCPUs (AMD EPYC)."]}}